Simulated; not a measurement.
{"formula": "Tb5Tl3", "space_group": "I4/mcm", "property": "surface energy and work function", "of": {"face": "(1 1 0)", "terminations": ["half a plane of Tb, with Tl at 1.02 Å beneath it as cut", "half a plane of Tb, with Tb2Tl2 at 1.71 Å beneath it as cut"]}, "method": {"name": "r²SCAN on a slab", "program": "our DFT code", "known_error": "In our r²SCAN tests on four faces of Fe and Ni, work functions were 0.25 to 1.0 eV too low, and Fe's mean surface energy matched measurement; other magnets' are untested."}, "notes": ["The slab was started in the crystal's magnetic order, and no other was tried at the face.", "The surface stress is rough: in our test on one face of a metal, it went from 0.8 to 1.9 N/m with the mesh and the thickness.", "The cut leaves half of one plane on each side, and a face that ends in a whole plane can have very different values.", "The cut breaks 18.7 Tb–Tl (3.15 to 3.58 Å) and 16.9 Tb–Tb (3.42 to 3.90 Å) bonds per nm², for the two new faces together.", "The slab's two sides differ, so its energy and stress are their means, and any pair of numbers is in the order of the terminations.", "The slab is bare and stoichiometric. A learned potential (PET-OMat) chose its cut and starting positions, from which r²SCAN relaxed it, with its middle held. A reconstruction may have been missed, and no other thickness was tried.", "The values leave out spin–orbit coupling.", "The remaining notes are on the crystal's structure and ground state.", "Tb is calculated as trivalent, with its 4f electrons held in the core, so their moment and levels are left out. Its PAW file is pslibrary's, regenerated with an added f projector that was set by agreement with VASP.", "The ground state's values with spin–orbit coupling are our DFT code's without it, plus the changes that VASP finds in r²SCAN, since our DFT code can't add it with our PAW files that hold 4f electrons in the core."], "caution": "The crystal's structure or ground state is in some doubt; see the notes after the results.", "values": {"mean_surface_energy_J_per_m2": 1.25, "work_function_eV": [3.37, 3.31], "mean_tensile_surface_stress_averaged_over_directions_N_per_m": 0.7, "outer_atoms_move_out_from_slab_middle_A": [{"Tb": -0.1}, {"Tb": -0.25}]}, "structure": {"cell": {"a": 12.106, "c": 6.231}, "sites": [["Tb", "4b", 0, 0.5, 0.25], ["Tb", "16k", 0.0836, 0.2167, 0], ["Tl", "4a", 0, 0, 0.25], ["Tl", "8h", 0.1597, 0.6597, 0]], "relaxed_in": "r²SCAN", "starting_structure": "a calculated one from the Materials Project", "slab": {"atoms": 64, "thickness_A": 17.1, "surface_cell": {"a": 6.23, "b": 17.12, "gamma": 90.0}}}, "ground_state": {"method": "r²SCAN", "program": "our DFT code", "energy_above_hull_meV_per_atom": 5, "magnetic_order_without_4f_moments": "ferromagnetic"}, "notes_on_the_results": {"notes": ["Another cut of this face gives 1.2 J/m², as the mean of its two sides.", "The remaining notes are on the crystal's structure and ground state.", "DFT often gives a metal weak moments, outside its 4f shells, that the real one lacks, so this one's may not be real. In the real crystal, ordered 4f spins can induce such weak moments, and set their order.", "Its lanthanide's own metal may have a lower magnetic order or stacking than we have counted, which could raise the energy above the hull slightly."]}, "run_times": {"this_property": ["The learned potential PET-OMat, first guess at the structure, which DFT may not use (16 atoms): 13 s on 4 vCPUs (AMD EPYC).", "The learned potential PET-OMat, screening and relaxations of candidate slabs, 3 runs (at most 96 atoms): from 82 s (1 face) to 4.6 min (12 faces) on 16 vCPUs, summing to 7.4 min.", "Our DFT code, r²SCAN relaxation in a fixed cell, 4 runs (spin-polarised, cell with vacuum): from 2.1 min (32 atoms, 18 k-points, 4 steps) to 9.3 min (64 atoms, 18 k-points, 5 steps) on 16 vCPUs (AMD EPYC), summing to 21 min.", "Our DFT code, r²SCAN single point, 7 runs (spin-polarised): from 2.5 min (32 atoms, 45 k-points, cell with vacuum) to 17 min (64 atoms, 36 k-points, cell with vacuum) on 16 vCPUs, summing to 55 min.", "Our DFT code, r²SCAN single point (16 atoms, 432 k-points, spin-polarised): 6.7 min on 4 vCPUs (Intel Xeon 6975P-C).", "Together these used 23 vCPU-hours.", "These runs were for 4 cuts of its faces together."]}}